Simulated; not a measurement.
{"material": "amorphous HfTiO₄ on Si", "family": "amorphous insulators on silicon, germanium and other cubic channels", "design": {"channel": "Si", "host": "Ti", "guest": "Hf", "share": 0.5, "nitrogen": 0}, "what": "one periodic stack of amorphous HfTiO₄ and Si(001), with two interfaces", "formula": "Hf19Ti19O92Si88", "method": "A stack is periodic, with two abrupt interfaces on Si(001), and has no native oxide, interlayer, hydrogen or fixed charge. The insulator has just enough extra anions to take the electrons of the faces' cut bonds. The insulator was melted and quenched between the faces by the learned potential PET-MAD, with every mass set to 25 u, under restraints that keep the channel whole, its back bonds free of anions, the anions apart and the film unpolarised. Then r²SCAN relaxed it for up to about eight steps at one k-point, with the channel's inner planes held, and lined up the two sides by the potentials at their atoms. The insulator's edges are medians over 6 cells of the glass alone, which PET-MAD quenched and r²SCAN relaxed. They are from PBE0 with 1/ε∞ of exact exchange, in one snapshot of PET-MAD's zero-point and 300 K vibrations. The channel's edges are HSE06's at r²SCAN's lattice, with the valence edge raised as spin–orbit coupling raises r²SCAN's. The code is our DFT code, but for the channel's lattice and spin–orbit shift and the glass's ε∞, which are VASP's.", "check_against_measurements": {"summary": "This method failed its check, against internal photoemission from one group on 12 channels and photoemission from seven groups on silicon. Between channels, a change in the insulator's conduction edge over the channel's valence edge was 0.68 eV off (root mean square), where 0.5 was allowed and predicting no change gives 0.70. A change of insulator was 0.69 eV off for electrons, against 0.64, and 0.87 for holes, against 0.92. Without silica, both were about twice as far off as predicting no change. Against internal photoemission, the conduction edges of insulators other than silica lay 0.5 eV too low on silicon, on average, and 0.5 eV too high on germanium. Barriers for holes were 0.7 eV too high on average, and Al₂O₃'s and HfO₂'s on silicon 0.9 to 2.3 eV too high. Nine of the alloy channels weren't compared, SiGe among them. The channel's gap, which the barrier for electrons subtracts, is unchecked, as are the density, the permittivity and the bonds.", "properties": {}}, "caveats": ["The potential feels no long-range field, and it sets where the ions near the interface end up, and so the interface's dipole. Melting eight pairs again in r²SCAN moved their mean barriers by up to 0.7 eV, and the standard errors leave that out.", "A stack has a gap if r²SCAN gives it over 0.3 eV at its one k-point. The others are averaged in, and the mean is unsound if they are the majority.", "By our own rule, a cell is partly crystallised if its cations' strongest Bragg peak is over half a perfect crystal's. Glassy ones have 0.15 to 0.4 of it, and some lie between.", "The hybrid's gaps of these glasses can miss those of real films by about 2 eV either way. Silica's is 9.9 eV against a measured 8.9 (Afanas'ev and Stesmans, 2000)."], "against_photoemission": "This very pair wasn't compared. In the check's Al₂Hf₂O₇ on Si, the insulator's conduction edge over the channel's valence edge is 0.76 eV below one group's measured value, and the barrier for holes is 1.77 eV above one group's measured value. In the check's HfO₂ on Si, the insulator's conduction edge over the channel's valence edge is 0.65 eV below the median of 3 series of measurements (whose values span 0.1 eV), and the barrier for holes is 1.12 eV above the median of 6 series of measurements (whose values span 0.6 eV). In the check's Hf₀.₇Si₀.₃O₂ on Si, the insulator's conduction edge over the channel's valence edge is 0.37 eV below the median of 2 series of measurements (whose values span 0.5 eV), and the barrier for holes is 1.20 eV above the median of 2 series of measurements (whose values span 0.6 eV). In the check's Hf₀.₉Si₀.₁O₂ on Si, the insulator's conduction edge over the channel's valence edge is 0.25 eV below one group's measured value, and the barrier for holes is 0.63 eV above one group's measured value. In the check's TiO₂ on Si, the barrier for holes is 1.13 eV above one group's measured value. This design may miss by another amount.", "this_stack": {"electron_barrier_ev": 0.403, "hole_barrier_ev": 3.607, "r2scan_gap_at_one_k_point_ev": 0.476}, "mean_of_all_stacks": {"electron_barrier_ev": null, "hole_barrier_ev": null, "percent_with_a_gap": 40.0}, "partly_crystallised": false, "strongest_bragg_peak_of_the_cations": 0.252, "mean_atom_of_the_channel_faces": {"bonds_to_insulator_anions": 2.0, "bonds_to_insulator_cations": 0.0, "bonds_along_the_face": 0.0, "share_with_under_four_bonds": 0.0}, "largest_force_left_ev_angstrom": 0.1, "quench_ps": 13.8, "structure_from_learned_potential": {"lattice_angstrom": [[10.88, 0.0, 0.0], [0.0, 10.88, 0.0], [0.0, 0.0, 31.758]], "sites_fractional": [["Si", 0.9943, 0.9734, 0.4263], ["Si", 0.2588, 0.2697, 0.4292], ["Si", 0.979, 0.4775, 0.4227], ["Si", 0.2811, 0.7703, 0.4264], ["Si", 0.475, 0.9896, 0.4313], ["Si", 0.7742, 0.2701, 0.4277], ["Si", 0.4857, 0.4624, 0.4286], ["Si", 0.7736, 0.7805, 0.4323], ["Si", 0.1244, 0.373, 0.3829], ["Si", 0.3671, 0.1242, 0.387], ["Si", 0.1301, 0.8658, 0.3834], ["Si", 0.3876, 0.6214, 0.3877], ["Si", 0.6266, 0.3659, 0.3835], ["Si", 0.8802, 0.1209, 0.3874], ["Si", 0.6262, 0.8831, 0.3894], ["Si", 0.8681, 0.6295, 0.3871], ["Si", 0.9993, 0.2459, 0.3422], ["Si", 0.248, 0.9999, 0.3424], ["Si", 0.9981, 0.7454, 0.3425], ["Si", 0.2539, 0.5034, 0.3434], ["Si", 0.4961, 0.2444, 0.3426], ["Si", 0.7496, 0.0023, 0.3439], ["Si", 0.5067, 0.7521, 0.3445], ["Si", 0.7473, 0.5015, 0.343], ["Si", 0.125, 0.125, 0.2998], ["Si", 0.375, 0.375, 0.2998], ["Si", 0.125, 0.625, 0.2998], ["Si", 0.375, 0.875, 0.2998], ["Si", 0.625, 0.125, 0.2998], ["Si", 0.875, 0.375, 0.2998], ["Si", 0.625, 0.625, 0.2998], ["Si", 0.875, 0.875, 0.2998], ["Si", 0.0, 0.0, 0.2569], ["Si", 0.25, 0.25, 0.2569], ["Si", 0.0, 0.5, 0.2569], ["Si", 0.25, 0.75, 0.2569], ["Si", 0.5, 0.0, 0.2569], ["Si", 0.75, 0.25, 0.2569], ["Si", 0.5, 0.5, 0.2569], ["Si", 0.75, 0.75, 0.2569], ["Si", 0.125, 0.375, 0.2141], ["Si", 0.375, 0.125, 0.2141], ["Si", 0.125, 0.875, 0.2141], ["Si", 0.375, 0.625, 0.2141], ["Si", 0.625, 0.375, 0.2141], ["Si", 0.875, 0.125, 0.2141], ["Si", 0.625, 0.875, 0.2141], ["Si", 0.875, 0.625, 0.2141], ["Si", 0.0, 0.25, 0.1713], ["Si", 0.25, 0.0, 0.1713], ["Si", 0.0, 0.75, 0.1713], ["Si", 0.25, 0.5, 0.1713], ["Si", 0.5, 0.25, 0.1713], ["Si", 0.75, 0.0, 0.1713], ["Si", 0.5, 0.75, 0.1713], ["Si", 0.75, 0.5, 0.1713], ["Si", 0.125, 0.125, 0.1285], ["Si", 0.375, 0.375, 0.1285], ["Si", 0.125, 0.625, 0.1285], ["Si", 0.375, 0.875, 0.1285], ["Si", 0.625, 0.125, 0.1285], ["Si", 0.875, 0.375, 0.1285], ["Si", 0.625, 0.625, 0.1285], ["Si", 0.875, 0.875, 0.1285], ["Si", 0.0017, 0.9993, 0.0837], ["Si", 0.2505, 0.25, 0.0847], ["Si", 0.998, 0.5038, 0.0858], ["Si", 0.248, 0.7526, 0.0858], ["Si", 0.4987, 0.0003, 0.0871], ["Si", 0.749, 0.2506, 0.0855], ["Si", 0.502, 0.497, 0.0842], ["Si", 0.7531, 0.7476, 0.0847], ["Si", 0.1225, 0.3779, 0.0442], ["Si", 0.3809, 0.1258, 0.043], ["Si", 0.1349, 0.8818, 0.0396], ["Si", 0.3678, 0.6199, 0.0443], ["Si", 0.6303, 0.3752, 0.0397], ["Si", 0.8692, 0.1221, 0.0424], ["Si", 0.6215, 0.8726, 0.0455], ["Si", 0.882, 0.6302, 0.0396], ["Si", 0.978, 0.2714, 0.0038], ["Si", 0.2879, 0.9861, 0.9958], ["Si", 0.0341, 0.7351, 0.9973], ["Si", 0.2271, 0.516, 0.9992], ["Si", 0.5265, 0.222, 0.9993], ["Si", 0.7238, 0.0092, 0.001], ["Si", 0.4764, 0.7638, 0.0053], ["Si", 0.7794, 0.4813, 0.9975], ["O", 0.5352, 0.8873, 0.5394], ["O", 0.194, 0.0512, 0.8231], ["Hf", 0.2739, 0.005, 0.887], ["Ti", 0.1694, 0.3953, 0.7436], ["O", 0.7651, 0.7436, 0.7129], ["O", 0.7173, 0.2398, 0.4738], ["Hf", 0.4393, 0.4162, 0.6799], ["O", 0.0847, 0.002, 0.8975], ["O", 0.7294, 0.5332, 0.9518], ["O", 0.626, 0.1155, 0.9859], ["O", 0.5716, 0.676, 0.8746], ["O", 0.9464, 0.1668, 0.5275], ["Hf", 0.5541, 0.1306, 0.7184], ["Ti", 0.5938, 0.593, 0.9254], ["O", 0.4389, 0.5546, 0.6313], ["O", 0.0798, 0.4315, 0.6252], ["O", 0.4314, 0.2693, 0.5332], ["O", 0.5539, 0.4652, 0.4742], ["Ti", 0.2717, 0.317, 0.527], ["O", 0.6924, 0.8517, 0.7906], ["Ti", 0.2974, 0.9993, 0.7782], ["O", 0.0483, 0.4772, 0.8216], ["O", 0.3133, 0.4499, 0.856], ["O", 0.796, 0.4545, 0.7802], ["Ti", 0.481, 0.8283, 0.8605], ["O", 0.7717, 0.927, 0.9622], ["Ti", 0.0096, 0.7949, 0.5712], ["O", 0.5094, 0.0591, 0.4747], ["O", 0.8485, 0.7544, 0.5835], ["O", 0.6698, 0.9865, 0.7121], ["Ti", 0.0593, 0.1315, 0.7958], ["O", 0.525, 0.6891, 0.9635], ["Hf", 0.549, 0.2391, 0.6055], ["Ti", 0.3533, 0.0166, 0.6391], ["O", 0.0746, 0.0226, 0.4651], ["O", 0.6224, 0.1456, 0.6555], ["O", 0.786, 0.9085, 0.6401], ["O", 0.9041, 0.083, 0.6961], ["Ti", 0.4633, 0.0343, 0.5327], ["O", 0.3676, 0.3708, 0.4391], ["O", 0.8806, 0.3751, 0.9854], ["Ti", 0.7759, 0.0595, 0.6551], ["O", 0.5285, 0.488, 0.8031], ["O", 0.5184, 0.3169, 0.729], ["O", 0.9333, 0.694, 0.787], ["O", 0.3873, 0.9501, 0.8302], ["Hf", 0.3483, 0.6787, 0.7555], ["Ti", 0.1508, 0.5961, 0.5007], ["O", 0.6134, 0.2489, 0.8266], ["O", 0.8607, 0.831, 0.8683], ["O", 0.4992, 0.4709, 0.9022], ["O", 0.2442, 0.5277, 0.7641], ["O", 0.2693, 0.8474, 0.7641], ["O", 0.0497, 0.52, 0.4651], ["O", 0.2602, 0.6973, 0.6944], ["O", 0.0758, 0.9062, 0.6856], ["O", 0.4514, 0.5699, 0.714], ["Hf", 0.0252, 0.1734, 0.9038], ["O", 0.9479, 0.009, 0.7939], ["O", 0.8013, 0.5438, 0.6332], ["O", 0.1842, 0.2902, 0.8942], ["O", 0.2701, 0.0429, 0.9492], ["Ti", 0.4537, 0.5507, 0.846], ["O", 0.4897, 0.79, 0.7249], ["O", 0.2134, 0.2949, 0.7908], ["O", 0.8257, 0.1315, 0.6068], ["O", 0.6307, 0.1559, 0.5491], ["Ti", 0.6505, 0.8367, 0.7357], ["Ti", 0.9432, 0.5308, 0.7806], ["O", 0.72, 0.7419, 0.4777], ["O", 0.6286, 0.6347, 0.558], ["O", 0.4639, 0.2687, 0.9564], ["Ti", 0.0875, 0.075, 0.692], ["O", 0.7928, 0.9513, 0.5356], ["O", 0.9953, 0.801, 0.9541], ["O", 0.3833, 0.8708, 0.9894], ["O", 0.8656, 0.0989, 0.9068], ["O", 0.0218, 0.485, 0.7285], ["O", 0.0535, 0.9464, 0.5558], ["O", 0.1292, 0.6229, 0.9851], ["O", 0.3906, 0.1569, 0.8779], ["O", 0.8332, 0.3503, 0.6874], ["O", 0.9996, 0.26, 0.7599], ["O", 0.1189, 0.7608, 0.6131], ["O", 0.5926, 0.38, 0.6467], ["Hf", 0.5966, 0.3233, 0.5114], ["O", 0.4615, 0.0846, 0.7738], ["Hf", 0.9509, 0.4739, 0.6647], ["O", 0.233, 0.7065, 0.4694], ["O", 0.8767, 0.3768, 0.4366], ["Hf", 0.6401, 0.3569, 0.7791], ["Hf", 0.3553, 0.3445, 0.9145], ["O", 0.4042, 0.6971, 0.8189], ["Ti", 0.8745, 0.2344, 0.7231], ["O", 0.4462, 0.0776, 0.5957], ["Hf", 0.6237, 0.5364, 0.6089], ["Hf", 0.865, 0.8502, 0.8085], ["Ti", 0.8073, 0.1056, 0.5495], ["Hf", 0.9029, 0.9217, 0.9188], ["O", 0.3641, 0.8541, 0.6365], ["O", 0.1947, 0.0893, 0.6432], ["O", 0.406, 0.0609, 0.6902], ["O", 0.5924, 0.9537, 0.866], ["Ti", 0.1195, 0.7564, 0.669], ["O", 0.0495, 0.6824, 0.5324], ["O", 0.2081, 0.2413, 0.4781], ["O", 0.1811, 0.2416, 0.5671], ["O", 0.2823, 0.453, 0.9571], ["O", 0.3767, 0.2953, 0.6292], ["O", 0.2577, 0.3705, 0.6948], ["O", 0.3779, 0.8769, 0.4404], ["Hf", 0.6923, 0.7918, 0.537], ["Hf", 0.8036, 0.7306, 0.6505], ["O", 0.0606, 0.2443, 0.6795], ["O", 0.0458, 0.2116, 0.964], ["Hf", 0.4424, 0.7109, 0.6651], ["O", 0.7227, 0.2071, 0.7478], ["O", 0.6327, 0.3839, 0.5684], ["Ti", 0.1621, 0.3653, 0.8395], ["O", 0.3657, 0.8477, 0.8994], ["O", 0.9754, 0.6629, 0.6723], ["O", 0.6188, 0.7058, 0.6438], ["O", 0.2996, 0.0331, 0.5268], ["O", 0.1672, 0.0799, 0.7436], ["Hf", 0.1135, 0.0828, 0.5219], ["O", 0.0265, 0.2329, 0.8418], ["Hf", 0.5187, 0.0979, 0.8376], ["O", 0.2477, 0.4793, 0.5269], ["O", 0.8886, 0.875, 0.4407], ["Hf", 0.1866, 0.2859, 0.6337]]}, "structure_after_r2scan": {"lattice_angstrom": [[10.88, 0.0, 0.0], [0.0, 10.88, 0.0], [0.0, 0.0, 31.758]], "sites_fractional": [["Si", 0.9965, 0.9738, 0.4263], ["Si", 0.2595, 0.2772, 0.4291], ["Si", 0.9769, 0.4805, 0.4226], ["Si", 0.2849, 0.7736, 0.4254], ["Si", 0.4753, 0.9927, 0.4297], ["Si", 0.7767, 0.2716, 0.4313], ["Si", 0.4844, 0.4687, 0.4273], ["Si", 0.7741, 0.784, 0.4311], ["Si", 0.1233, 0.3769, 0.3832], ["Si", 0.3655, 0.1281, 0.3872], ["Si", 0.1312, 0.8673, 0.3834], ["Si", 0.3877, 0.6245, 0.3865], ["Si", 0.6268, 0.3646, 0.3856], ["Si", 0.8812, 0.1238, 0.3892], ["Si", 0.6268, 0.886, 0.3889], ["Si", 0.8669, 0.631, 0.387], ["Si", 0.9995, 0.2472, 0.3426], ["Si", 0.2487, 0.0012, 0.3421], ["Si", 0.9987, 0.7462, 0.3424], ["Si", 0.254, 0.5044, 0.343], ["Si", 0.4972, 0.2456, 0.3428], ["Si", 0.7519, 0.0048, 0.344], ["Si", 0.5079, 0.7542, 0.3437], ["Si", 0.7472, 0.5, 0.3434], ["Si", 0.125, 0.125, 0.2998], ["Si", 0.375, 0.375, 0.2998], ["Si", 0.125, 0.625, 0.2998], ["Si", 0.375, 0.875, 0.2998], ["Si", 0.625, 0.125, 0.2998], ["Si", 0.875, 0.375, 0.2998], ["Si", 0.625, 0.625, 0.2998], ["Si", 0.875, 0.875, 0.2998], ["Si", 0.0, 0.0, 0.2569], ["Si", 0.25, 0.25, 0.2569], ["Si", 0.0, 0.5, 0.2569], ["Si", 0.25, 0.75, 0.2569], ["Si", 0.5, 0.0, 0.2569], ["Si", 0.75, 0.25, 0.2569], ["Si", 0.5, 0.5, 0.2569], ["Si", 0.75, 0.75, 0.2569], ["Si", 0.125, 0.375, 0.2141], ["Si", 0.375, 0.125, 0.2141], ["Si", 0.125, 0.875, 0.2141], ["Si", 0.375, 0.625, 0.2141], ["Si", 0.625, 0.375, 0.2141], ["Si", 0.875, 0.125, 0.2141], ["Si", 0.625, 0.875, 0.2141], ["Si", 0.875, 0.625, 0.2141], ["Si", 0.0, 0.25, 0.1713], ["Si", 0.25, 0.0, 0.1713], ["Si", 0.0, 0.75, 0.1713], ["Si", 0.25, 0.5, 0.1713], ["Si", 0.5, 0.25, 0.1713], ["Si", 0.75, 0.0, 0.1713], ["Si", 0.5, 0.75, 0.1713], ["Si", 0.75, 0.5, 0.1713], ["Si", 0.125, 0.125, 0.1285], ["Si", 0.375, 0.375, 0.1285], ["Si", 0.125, 0.625, 0.1285], ["Si", 0.375, 0.875, 0.1285], ["Si", 0.625, 0.125, 0.1285], ["Si", 0.875, 0.375, 0.1285], ["Si", 0.625, 0.625, 0.1285], ["Si", 0.875, 0.875, 0.1285], ["Si", 0.0005, 0.0001, 0.0837], ["Si", 0.2494, 0.2507, 0.0849], ["Si", 0.9972, 0.5041, 0.0856], ["Si", 0.2472, 0.7531, 0.0857], ["Si", 0.4984, 0.9999, 0.087], ["Si", 0.7484, 0.2506, 0.0852], ["Si", 0.5006, 0.4976, 0.0845], ["Si", 0.7521, 0.7482, 0.0848], ["Si", 0.1204, 0.3766, 0.0436], ["Si", 0.3781, 0.1256, 0.0431], ["Si", 0.1315, 0.8815, 0.0395], ["Si", 0.3653, 0.6182, 0.0443], ["Si", 0.6259, 0.3748, 0.0397], ["Si", 0.8682, 0.1215, 0.0417], ["Si", 0.621, 0.8721, 0.045], ["Si", 0.8789, 0.6308, 0.0392], ["Si", 0.974, 0.2727, 0.0033], ["Si", 0.2855, 0.9846, 0.997], ["Si", 0.0308, 0.7353, 0.9976], ["Si", 0.2225, 0.5167, 0.9995], ["Si", 0.5227, 0.2218, 0.9997], ["Si", 0.7206, 0.011, 0.0008], ["Si", 0.4726, 0.764, 0.0063], ["Si", 0.7743, 0.4811, 0.9984], ["O", 0.5389, 0.8953, 0.5398], ["O", 0.184, 0.0592, 0.8208], ["Hf", 0.2677, 0.0111, 0.8882], ["Ti", 0.1609, 0.4026, 0.7415], ["O", 0.7654, 0.7631, 0.7109], ["O", 0.7273, 0.2415, 0.4803], ["Hf", 0.4355, 0.4254, 0.679], ["O", 0.0797, 0.0066, 0.8975], ["O", 0.7216, 0.5327, 0.9522], ["O", 0.6233, 0.1173, 0.9853], ["O", 0.5583, 0.6769, 0.8748], ["O", 0.9506, 0.1791, 0.5234], ["Hf", 0.5463, 0.1361, 0.717], ["Ti", 0.5867, 0.5923, 0.9258], ["O", 0.4339, 0.5648, 0.6306], ["O", 0.0749, 0.446, 0.6253], ["O", 0.4206, 0.3056, 0.5355], ["O", 0.5551, 0.4801, 0.4729], ["Ti", 0.2605, 0.3393, 0.526], ["O", 0.6828, 0.844, 0.7915], ["Ti", 0.2861, 0.0051, 0.7771], ["O", 0.0411, 0.4765, 0.8194], ["O", 0.3033, 0.4532, 0.8549], ["O", 0.7886, 0.4628, 0.7792], ["Ti", 0.4693, 0.8284, 0.8589], ["O", 0.7685, 0.9304, 0.9612], ["Ti", 0.0127, 0.8143, 0.5684], ["O", 0.512, 0.0638, 0.4732], ["O", 0.8509, 0.7838, 0.5831], ["O", 0.6581, 0.9945, 0.7185], ["Ti", 0.0464, 0.1363, 0.7935], ["O", 0.5193, 0.6881, 0.9638], ["Hf", 0.542, 0.2515, 0.6033], ["Ti", 0.3461, 0.0248, 0.6358], ["O", 0.0755, 0.0185, 0.4666], ["O", 0.6185, 0.1581, 0.6544], ["O", 0.7476, 0.9278, 0.6362], ["O", 0.895, 0.0949, 0.6873], ["Ti", 0.4685, 0.0415, 0.5307], ["O", 0.3681, 0.3772, 0.4419], ["O", 0.8754, 0.3761, 0.9854], ["Ti", 0.7698, 0.0832, 0.6441], ["O", 0.5248, 0.4839, 0.805], ["O", 0.5116, 0.3244, 0.7281], ["O", 0.9299, 0.6982, 0.787], ["O", 0.377, 0.9532, 0.8283], ["Hf", 0.3376, 0.6867, 0.7541], ["Ti", 0.1407, 0.6142, 0.4997], ["O", 0.6139, 0.2408, 0.8219], ["O", 0.8559, 0.8327, 0.8672], ["O", 0.4909, 0.4701, 0.9015], ["O", 0.234, 0.5349, 0.7624], ["O", 0.2557, 0.8522, 0.7632], ["O", 0.0488, 0.5268, 0.4648], ["O", 0.2516, 0.706, 0.6925], ["O", 0.0683, 0.9178, 0.6752], ["O", 0.4432, 0.5786, 0.7132], ["Hf", 0.0145, 0.1773, 0.9021], ["O", 0.9369, 0.0122, 0.7931], ["O", 0.7955, 0.566, 0.6313], ["O", 0.1809, 0.2847, 0.8912], ["O", 0.2674, 0.0424, 0.9497], ["Ti", 0.4447, 0.5514, 0.846], ["O", 0.4795, 0.7977, 0.724], ["O", 0.205, 0.3003, 0.788], ["O", 0.8043, 0.1538, 0.5953], ["O", 0.6063, 0.1678, 0.5453], ["Ti", 0.642, 0.8408, 0.736], ["Ti", 0.9369, 0.5357, 0.7793], ["O", 0.7199, 0.7491, 0.4772], ["O", 0.6363, 0.6522, 0.5586], ["O", 0.4557, 0.2686, 0.957], ["Ti", 0.0807, 0.0838, 0.688], ["O", 0.7913, 0.974, 0.5271], ["O", 0.9905, 0.8018, 0.9542], ["O", 0.3813, 0.8707, 0.989], ["O", 0.8584, 0.0983, 0.9049], ["O", 0.0132, 0.4945, 0.7266], ["O", 0.0607, 0.969, 0.5608], ["O", 0.1261, 0.624, 0.9846], ["O", 0.3882, 0.1596, 0.8771], ["O", 0.8314, 0.365, 0.6825], ["O", 0.9876, 0.2641, 0.7571], ["O", 0.122, 0.753, 0.6069], ["O", 0.5889, 0.3914, 0.6452], ["Hf", 0.5874, 0.3393, 0.5105], ["O", 0.4461, 0.0924, 0.7717], ["Hf", 0.9444, 0.4957, 0.6625], ["O", 0.2392, 0.7085, 0.4689], ["O", 0.8759, 0.3815, 0.4397], ["Hf", 0.6366, 0.3594, 0.7773], ["Hf", 0.3496, 0.3447, 0.9149], ["O", 0.3968, 0.6976, 0.8172], ["Ti", 0.8702, 0.2444, 0.7169], ["O", 0.4448, 0.0869, 0.5953], ["Hf", 0.6193, 0.5497, 0.6078], ["Hf", 0.8561, 0.8518, 0.8078], ["Ti", 0.7981, 0.1317, 0.5347], ["Hf", 0.8997, 0.922, 0.9184], ["O", 0.3505, 0.861, 0.635], ["O", 0.1914, 0.1047, 0.641], ["O", 0.4027, 0.0684, 0.6864], ["O", 0.5814, 0.9528, 0.8638], ["Ti", 0.1186, 0.7661, 0.6629], ["O", 0.0337, 0.7195, 0.5232], ["O", 0.2042, 0.2505, 0.4781], ["O", 0.1766, 0.2569, 0.5666], ["O", 0.2748, 0.4532, 0.9565], ["O", 0.3724, 0.3064, 0.6286], ["O", 0.2525, 0.3812, 0.6932], ["O", 0.3796, 0.8805, 0.4411], ["Hf", 0.6984, 0.8072, 0.5352], ["Hf", 0.7949, 0.7538, 0.6482], ["O", 0.0572, 0.2528, 0.6784], ["O", 0.0384, 0.2171, 0.9616], ["Hf", 0.4344, 0.7207, 0.664], ["O", 0.7202, 0.2194, 0.7421], ["O", 0.6309, 0.3974, 0.5667], ["Ti", 0.1567, 0.3658, 0.8379], ["O", 0.3546, 0.8502, 0.8978], ["O", 0.9701, 0.6833, 0.6699], ["O", 0.612, 0.7165, 0.6446], ["O", 0.3029, 0.046, 0.5265], ["O", 0.1541, 0.0813, 0.7406], ["Hf", 0.1187, 0.093, 0.5204], ["O", 0.0163, 0.2364, 0.8396], ["Hf", 0.5095, 0.098, 0.8355], ["O", 0.2286, 0.4996, 0.5304], ["O", 0.8897, 0.8766, 0.4408], ["Hf", 0.1824, 0.2993, 0.6323]]}, "definitions": "The barrier for holes is the channel's valence edge less the insulator's, and that for electrons is the insulator's conduction edge less the channel's. By our own rule, the glass's valence edge passes over one filled level for every 20 anions, which in oxides usually puts it 0.2 to 0.7 eV under the highest, and with nitrogen can put it further. Its conduction edge passes over up to as many empty levels that are spread over fewer than ten atoms.", "notes_on_the_results": {"why_null": "Most of this design's stacks have no gap, so charge can cross their interfaces and pin the line-up. The mean barriers are left null, as are those of each stack with no gap."}, "run_times": ["r²SCAN and HSE06 on the channel's crystal in our DFT code (8 atoms): 26 s on 16 vCPUs (Intel Xeon).", "melt, quench and vibrations of the glass with PET-MAD, 6 runs (102 atoms): 2,140 to 2,190 s each on 4 vCPUs (AMD EPYC).", "r²SCAN relaxation of the glass in our DFT code, 6 runs (102 atoms): 198 to 529 s each on 16 vCPUs (AMD EPYC, Intel Xeon).", "levels of the glass in our DFT code, once with HSE06 and twice with dielectric-dependent PBE0, 6 runs (102 atoms): 435 to 1,007 s each on 16 vCPUs (AMD EPYC, Intel Xeon).", "melt and quench of the insulator on the channel with PET-MAD, 10 runs (218 atoms): 1,124 to 1,608 s each on 16 vCPUs (AMD EPYC).", "r²SCAN relaxation of the stack in our DFT code, 10 runs (218 atoms): 143 to 452 s each on 16 vCPUs (AMD EPYC)."]}